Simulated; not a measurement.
{"title": "The residual resistivity of amorphous Al3Li", "composition, at.%": {"Al": 75.0, "Li": 25.0}, "the perfect crystal": "Al3Li (L12), Pm-3m (221)", "series": ["The residual resistivity of amorphous Li–Al", "The residual resistivity of Al3Li (L12) as it loses its order", "The residual resistivity of amorphous aluminides"], "method": "The Kubo–Greenwood formula, summed by our own script on the levels and velocities of plane-wave PAW DFT in VASP 6.6.1, in r²SCAN, PBEsol and LDA, all on structures that PBEsol relaxed at 400 eV on 2×2×2 k-points. Each method has one self-consistent run on each cell, on 8 other inequivalent k-points, at 400 eV, with a Gaussian smearing of 0.1 eV and the PBE PAW datasets Li and Al. The runs have no spin, and no moments were tried. A periodic cell conducts perfectly by itself, so each one's conductivity, as a mean over directions, was summed with an added scattering rate η of 0.1 to 0.5 eV (a Lorentzian's half width), and fitted to 1/(ρ + aη) + cη. The result is the cells' mean ρ, and the extrapolation is our own. The atoms are at rest, so it leaves out phonons, as well as grain boundaries, surfaces, spin–orbit coupling and localisation beyond the cell.", "structures found by": "Three glasses of 140 atoms in a cube were quenched on the learned potential PET-MAD-XS, which has no spin, with every mass set to 40 u. Each random packing was held at 2400 K for 4 ps, cooled to 720 K at a fixed volume, in 20 ps, and then further at zero pressure. The learned potential PET-MAD relaxed its atoms, and PBEsol then relaxed those and its volume. That is a far faster quench than any real one, and a deposited film may be less dense, differently ordered, partly crystalline or of several phases.", "our tests": "We haven't tested the size of the glass's cell, or the speed of its quench.", "lab check": "This method missed its lab check on glasses. r²SCAN (or PBEsol, for one with moments) was off by a factor of 1.5 on average, where our limit for passing is 1.35, against the measured resistivities of 14 amorphous alloys of transition metals with Si, Al or N. It was too low for 12 of them, and sevenfold too low for the richest in Si. It also put two of Ti with Si in the wrong order, among three pairs that differ only in composition. All were of two elements, only one had N, and none had Cu, Ru, Rh, Ir, B, C, O or two transition metals.", "results": {"r²SCAN": {"the residual resistivity, in µΩ·cm": 49.3, "the same from each cell alone, µΩ·cm": [54.1, 47.0, 46.6], "the same from η of 0.2 to 0.6 eV, µΩ·cm": 51.4, "states at the Fermi level, per eV and atom": 0.35, "the perfect crystal's states there": 0.32, "energy over the perfect crystal, eV per atom": 0.107}, "PBEsol": {"the residual resistivity, in µΩ·cm": 45.4, "the same from each cell alone, µΩ·cm": [48.8, 44.1, 43.4], "the same from η of 0.2 to 0.6 eV, µΩ·cm": 47.2, "states at the Fermi level, per eV and atom": 0.37, "the perfect crystal's states there": 0.33, "energy over the perfect crystal, eV per atom": 0.103}, "LDA": {"the residual resistivity, in µΩ·cm": 45.5, "the same from each cell alone, µΩ·cm": [48.9, 44.3, 43.3], "the same from η of 0.2 to 0.6 eV, µΩ·cm": 47.2, "states at the Fermi level, per eV and atom": 0.37, "the perfect crystal's states there": 0.32, "energy over the perfect crystal, eV per atom": 0.107}}, "the methods' range, as % of their mean": 8, "each element's rough share of the states at the Fermi level within the atoms' spheres, in r²SCAN, %": {"Al": 84, "Li": 16}, "the relaxed cells, in PBEsol": {"density, g/cm³": 2.14, "the perfect crystal's density, g/cm³": 2.28, "swelling over the perfect crystal with as many atoms, % by volume (unsure by 0.5 points or more)": 6.7, "shortest and typical distance from an atom of the first element to the nearest of the second, Å": {"Li–Li": [2.54, 2.84], "Li–Al": [2.58, 2.73], "Al–Al": [2.58, 2.68]}}, "the first cell": {"vectors, Å": [[13.378, 0.0, 0.0], [0.0, 13.378, 0.0], [0.0, 0.0, 13.378]], "atoms, Å": [["Li", 2.17, 12.03, 8.74], ["Li", 8.52, 0.35, 2.01], ["Li", 2.28, 7.31, 8.37], ["Li", 6.73, 4.12, 11.12], ["Li", 0.98, 2.09, 11.72], ["Li", 9.1, 10.37, 5.97], ["Li", 11.48, 2.65, 0.02], ["Li", 3.88, 5.56, 1.48], ["Li", 3.84, 8.71, 6.05], ["Li", 5.01, 3.32, 13.24], ["Li", 10.39, 9.86, 3.13], ["Li", 0.3, 4.67, 1.22], ["Li", 9.18, 2.97, 2.68], ["Li", 10.21, 7.99, 7.67], ["Li", 12.1, 8.3, 5.06], ["Li", 0.63, 9.85, 9.65], ["Li", 7.77, 13.05, 12.54], ["Li", 6.07, 6.79, 2.8], ["Li", 2.37, 3.72, 13.21], ["Li", 11.35, 8.87, 10.15], ["Li", 1.86, 4.31, 3.49], ["Li", 8.52, 2.97, 6.19], ["Li", 12.79, 11.0, 4.51], ["Li", 10.08, 1.24, 8.63], ["Li", 6.48, 10.26, 7.92], ["Li", 10.72, 3.9, 10.64], ["Li", 8.64, 7.49, 4.52], ["Li", 11.9, 1.03, 10.94], ["Li", 3.39, 5.43, 6.71], ["Li", 1.0, 0.88, 9.21], ["Li", 0.24, 3.44, 5.76], ["Li", 11.43, 5.88, 9.11], ["Li", 2.61, 0.19, 0.1], ["Li", 6.8, 5.55, 8.41], ["Li", 2.94, 10.74, 11.44], ["Al", 5.81, 1.42, 11.51], ["Al", 12.1, 12.23, 9.28], ["Al", 10.96, 6.57, 11.8], ["Al", 11.8, 10.24, 7.37], ["Al", 3.56, 13.09, 2.64], ["Al", 9.04, 4.7, 12.73], ["Al", 5.39, 9.44, 10.69], ["Al", 7.46, 0.86, 9.54], ["Al", 3.73, 8.57, 2.51], ["Al", 9.19, 1.93, 11.4], ["Al", 7.97, 11.2, 3.51], ["Al", 7.94, 8.62, 9.81], ["Al", 1.62, 6.35, 12.82], ["Al", 1.86, 4.95, 10.44], ["Al", 5.18, 7.69, 8.35], ["Al", 8.54, 3.54, 8.96], ["Al", 6.15, 9.47, 2.23], ["Al", 11.77, 5.88, 6.34], ["Al", 3.07, 7.83, 10.99], ["Al", 7.62, 7.95, 7.12], ["Al", 9.33, 10.19, 11.63], ["Al", 8.86, 6.03, 10.12], ["Al", 4.0, 11.48, 6.77], ["Al", 3.69, 2.92, 10.73], ["Al", 6.19, 6.81, 10.86], ["Al", 11.0, 3.63, 7.59], ["Al", 1.48, 6.98, 2.17], ["Al", 4.05, 10.86, 0.77], ["Al", 0.15, 12.21, 6.97], ["Al", 5.02, 8.07, 13.24], ["Al", 0.53, 5.27, 8.02], ["Al", 0.18, 7.07, 10.39], ["Al", 10.98, 5.01, 1.25], ["Al", 4.45, 10.89, 4.02], ["Al", 4.12, 5.48, 12.04], ["Al", 12.61, 6.99, 0.59], ["Al", 5.75, 6.63, 5.67], ["Al", 7.64, 2.46, 0.11], ["Al", 1.99, 1.51, 4.02], ["Al", 9.73, 12.7, 10.57], ["Al", 6.52, 5.72, 0.05], ["Al", 3.47, 2.87, 5.85], ["Al", 9.55, 10.56, 8.82], ["Al", 12.83, 5.86, 3.72], ["Al", 8.51, 0.48, 5.03], ["Al", 5.19, 12.21, 12.16], ["Al", 8.47, 7.57, 12.47], ["Al", 5.73, 2.92, 8.89], ["Al", 12.27, 3.3, 3.07], ["Al", 10.79, 7.33, 2.65], ["Al", 9.15, 11.16, 0.93], ["Al", 10.84, 2.13, 5.15], ["Al", 4.29, 0.37, 5.36], ["Al", 0.63, 12.95, 2.48], ["Al", 0.78, 12.5, 11.18], ["Al", 11.83, 11.47, 1.51], ["Al", 8.31, 12.61, 7.64], ["Al", 0.87, 2.08, 1.53], ["Al", 10.26, 4.94, 4.29], ["Al", 9.06, 5.57, 6.86], ["Al", 3.95, 0.9, 8.19], ["Al", 4.32, 5.31, 9.33], ["Al", 1.52, 8.88, 4.33], ["Al", 13.07, 3.22, 9.46], ["Al", 8.49, 8.47, 1.66], ["Al", 6.44, 2.33, 4.37], ["Al", 1.72, 0.96, 6.65], ["Al", 0.91, 11.11, 0.17], ["Al", 5.49, 0.89, 0.88], ["Al", 6.96, 9.95, 12.87], ["Al", 10.43, 12.42, 3.8], ["Al", 10.81, 8.97, 0.2], ["Al", 3.28, 6.67, 4.25], ["Al", 12.47, 1.36, 7.4], ["Al", 2.34, 8.81, 0.2], ["Al", 10.82, 12.75, 6.45], ["Al", 4.66, 4.45, 4.03], ["Al", 12.97, 7.85, 7.83], ["Al", 1.38, 9.82, 6.86], ["Al", 6.54, 11.89, 1.29], ["Al", 13.07, 9.13, 2.24], ["Al", 1.03, 6.62, 5.77], ["Al", 6.42, 3.84, 2.07], ["Al", 12.97, 4.72, 11.94], ["Al", 6.14, 13.29, 3.48], ["Al", 7.27, 11.45, 10.3], ["Al", 6.49, 11.96, 5.8], ["Al", 2.04, 10.73, 2.55], ["Al", 13.3, 8.94, 12.28], ["Al", 12.91, 0.45, 4.8], ["Al", 6.43, 1.18, 6.93], ["Al", 3.45, 9.67, 8.8], ["Al", 4.86, 11.98, 9.36], ["Al", 6.5, 9.32, 5.01], ["Al", 8.54, 5.75, 2.01], ["Al", 2.33, 3.23, 8.29], ["Al", 11.8, 11.27, 12.01], ["Al", 5.91, 4.0, 6.46], ["Al", 3.27, 0.24, 10.79], ["Al", 2.0, 12.09, 4.93], ["Al", 11.5, 0.89, 2.24], ["Al", 3.76, 2.53, 2.19], ["Al", 10.33, 0.07, 13.22], ["Al", 13.01, 0.17, 13.37], ["Al", 7.52, 4.89, 4.42]]}, "run_times": ["melting and quenching, on the learned potential PET-MAD-XS, 3 runs (140 atoms): 1,054 to 1,150 s each on 4 vCPUs (AMD EPYC).", "relaxations with the learned potential PET-MAD, and not DFT, 4 runs (140 to 208 atoms): 29 to 90 s each on 4 vCPUs (AMD EPYC, Intel Xeon).", "PBEsol relaxation, in VASP, 4 runs (140 to 208 atoms): 136 to 487 s each on 32 vCPUs (AMD EPYC, Intel Xeon).", "r²SCAN single point with optical matrix elements, in VASP, 6 runs (140 to 208 atoms): 506 to 877 s each on 32 vCPUs (AMD EPYC, Intel Xeon).", "PBEsol single point with optical matrix elements, in VASP, 6 runs (140 to 208 atoms): 218 to 590 s each on 32 vCPUs (AMD EPYC, Intel Xeon).", "LDA single point with optical matrix elements, in VASP, 6 runs (140 to 208 atoms): 152 to 426 s each on 32 vCPUs (AMD EPYC, Intel Xeon)."]}